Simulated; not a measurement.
{"formula": "LaNiSb2", "space_group": "P4/nmm", "property": "Mössbauer parameters", "of": {"nucleus": "121Sb"}, "method": {"name": "r²SCAN", "program": "dft", "known_error": "In our tests its isomer shifts missed 16 measured ones by 0.5 mm/s on average, and its quadrupole couplings missed 83 measured ones of various elements, three of them Sb's, by 10% in the median."}, "notes": ["The parameters are for atoms at rest. The coupling is eQVzz, for a tabulated quadrupole moment Q of −543 mb (Stone, IAEA, INDC(NDS)-0833, 2021). A site's number counts its element's sites in the structure's order.", "The isomer shift is against InSb, from the density at the nucleus by a straight line that is fitted to measured shifts. In our tests that line put InSb itself at +0.47 mm/s, and not at zero. How well it ranks similar crystals hasn't been tested.", "Spin–orbit coupling is left out, which can move the gradients at and beside Sb. In our tests it moved some heavy elements' by next to nothing, and Bi's in Bi₂Se₃ by over half."], "values": {"sites": {"Sb1": {"isomer_shift_mm_per_s": -1.15, "quadrupole_coupling_mm_per_s": 17.66, "Vzz_1e21_V_per_m2": -40.3, "asymmetry": 0, "Vzz_axis": "along c"}, "Sb2": {"isomer_shift_mm_per_s": 1.57, "quadrupole_coupling_mm_per_s": -1.6, "Vzz_1e21_V_per_m2": 3.65, "asymmetry": 0, "Vzz_axis": "along c"}}, "mean_isomer_shift_mm_per_s": 0.21}, "structure": {"origin_choice": 2, "cell": {"a": 4.422, "c": 10.087}, "sites": [["La", "2c", 0.25, 0.25, 0.2426], ["Ni", "2a", 0.75, 0.25, 0], ["Sb", "2b", 0.75, 0.25, 0.5], ["Sb", "2c", 0.25, 0.25, 0.8764]], "relaxed_in": "r²SCAN", "starting_structure": "a calculated one from the Materials Project"}, "ground_state": {"method": "r²SCAN", "program": "dft", "energy_above_hull_meV_per_atom": 43, "magnetic_order": "none"}, "notes_on_the_results": {"notes": ["By Löwdin's projections, Sb1's valence shell holds 1.67 s and 3.40 p electrons, of which the p orbital along the axis of Vzz holds 1.40 electrons, and the two across it 1.00 each on average; Sb2's valence shell holds 1.56 s and 3.75 p electrons, of which the p orbital along the axis of Vzz holds 1.24 electrons, and the two across it 1.25 each on average. These counts move charge from anions to cations, so they compare only between sites with like neighbours, and to about 0.03 electron. They can explain a change of tens of percent in a gradient, but no smaller one. In a few test crystals an s electron was worth about −19 mm/s of shift, and a p electron +1."]}, "run_times": {"this_property": ["r²SCAN single point with electric field gradients (8 atoms, 2,028 k-points): 13 s on 16 vCPUs (AMD EPYC).", "r²SCAN single point with electric field gradients (8 atoms, 968 k-points): 39 s on 4 vCPUs (Intel Xeon).", "r²SCAN single point (8 atoms, 432 k-points): 32 s on 4 vCPUs (Intel Xeon).", "Together these used 8.2 vCPU-minutes."]}}